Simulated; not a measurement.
{"material": "amorphous SiO₂/largely crystalline HfO₂ with an oxide layer of 50% Dy and 50% Ra, at 3.6×10¹⁴ cations/cm²", "family": "thinner and thicker dipole layers between amorphous silica and largely crystalline hafnia", "design": {"dopant": "Ra", "codopant": "Dy", "share": 50, "cations": 4}, "added_cations_1e14_per_cm2": {"Dy": 1.81, "Ra": 1.81}, "method": "Learned potentials made this structure. NEP89 quenched the two films, and PET-MAD relaxed them, and then, with every mass set to 25 u, melted the middle of the stack at 5000 K, held it at 3200 K for 4.5 ps, cooled it to 1400 K in 9 ps and then to 100 K, and relaxed it. r²SCAN in our DFT code at 500 eV (PAW, Γ point, dipole correction) then relaxed it for up to 12 steps, towards 0.12 eV/Å. Atoms tagged 0 stayed where the potentials put them, and those tagged 2 moved as one body. The undoped stacks' and crystalline oxides' values were calculated beforehand in our DFT code, with the same PAW files. A threshold shift is the vacuum step of a blank, which is the same stack with a layer of HfO₂, less this stack's. The learned potential is poor for open 4f shells, so it melted Y in place of Dy, and only the DFT relaxation tells the two apart. There Dy is trivalent, with its 4f electrons held in the core, so their levels are left out of the gap. The blank's layer has as many cations as this one. What HSE06 adds to the blank is taken from a blank with eight. No cell was tested for whether bonds still join the silica to the hafnia.", "check_against_measurements": "At this dose the method failed its check. With La, Al and Y, mean shifts from the blank were 0.165 V off, where predicting no shift gives 0.166, though the three came out in the measured order. From the stack with no layer, which wasn't the check's zero, they were 0.05 V off. The measured values were interpolated or scaled from other doses, and the other elements and quantities are unchecked at this one. Measured with Dy alone, in other stacks: about −0.25 V from a 1 nm cap, of which an unknown share reached the interface (Van Elshocht et al., Journal of Vacuum Science and Technology B 27, 209, 2009). No measured shift was compared for Ra.", "limits": "There is no silicon channel, gate metal or fixed charge, and the layer was put at the interface by hand. The potentials have no explicit long-range electrostatics. PET-MAD's energies favour large dipoles more than r²SCAN's do, so it probably exaggerates differences between layers. The slab's free faces can set its gap. The melt's height is fixed by an assumed volume for each oxide, which the added thickness mostly repeats.", "note": "This is one small glass. Its step scatters from glass to glass by 0.6 to 1.2 V, depending on the layer, so only the mean of many is a prediction. A state's shares are as our DFT code divides it among the atoms, and another division would give other shares.", "caution": "Some of these results are doubtful; see the notes after them.", "zero_of_the_shifts": "The blank only adds HfO₂ to HfO₂, which should shift nothing, yet its vacuum step lies 0.21 ± 0.05 V from that of the stack with no layer, for an unknown cause. So the zero of these shifts is unsure by about that much, and those from the blank were mostly more negative than the measured ones.", "threshold_shift_of_all_cells_V": {"mean": -0.518, "standard_error": 0.079, "cells": 128, "mean_from_the_stack_with_no_layer": -0.305}, "r2SCAN": {"vacuum_step_hafnia_less_silica_eV": -0.873, "slab_gap_eV": 4.184, "highest_filled_state_shares": {"O": 0.95, "Si": 0.0, "Hf": 0.04, "Dy": 0.0, "Ra": 0.01}, "lowest_empty_state_shares": {"O": 0.57, "Si": 0.05, "Hf": 0.22, "Dy": 0.02, "Ra": 0.14}, "threshold_shift_V": -1.498, "largest_force_left_eV_per_angstrom": 0.067, "dopants": {"Dy": {"effective_coordination_number": 5.64, "oxygen_bond_angstrom": 2.262, "share_of_its_oxygens_on_Si": 0.56, "share_of_its_oxygens_on_Hf": 0.78}, "Ra": {"effective_coordination_number": 5.52, "oxygen_bond_angstrom": 2.833, "share_of_its_oxygens_on_Si": 0.25, "share_of_its_oxygens_on_Hf": 0.92}}, "Si_O_Si_bridges": 42, "oxygens_on_one_Si": 12, "O_O_bonds": 0}, "structure_from_the_learned_potentials": {"cell_angstrom": [10.5, 10.5, 29.0], "elements": "O O Si O Si Si Si O O O O Si O O O O O O O Si O Si O Si O Si Si O O Si O Si O O O O O Si O O Si O Si Si O O Si O O O O Si Si O O O Si O Si O O O O O O O O Si O Si Si O O O O O Hf O O Hf Hf Hf O O Hf O O O O O Hf O O Hf Hf Hf Hf O O O O O Hf O Hf O O O Hf O O O O O O O Hf Hf Hf Hf Hf O Hf Hf O O O O O O Hf O O Hf O O O Hf O O Hf O O O Dy O O Ra Ra O O O Dy", "tags": "101011100100100101101010100100100100001110111010000001001110011101100010112121111111211222211212121111211221211222221111112121111111211112211111111111111", "positions_angstrom": [[3.519, 1.229, 10.317], [4.858, 1.587, 7.947], [5.058, 6.979, 9.794], [4.294, 5.002, 7.026], [2.379, 1.271, 11.493], [7.708, 1.216, 11.814], [2.1, 4.703, 14.109], [9.667, 4.363, 6.43], [8.791, 8.791, 8.573], [1.38, 2.451, 11.034], [9.619, 6.216, 8.093], [8.195, 3.984, 7.051], [6.977, 5.933, 14.608], [8.882, 0.385, 5.479], [7.023, 5.058, 6.694], [9.287, 1.096, 12.394], [2.601, 3.229, 6.214], [7.018, 1.566, 13.258], [7.759, 2.39, 10.732], [2.325, 1.642, 6.315], [2.116, 4.968, 10.959], [7.65, 1.052, 6.324], [3.017, 5.739, 13.244], [9.894, 7.629, 8.83], [5.698, 9.055, 13.027], [5.708, 5.776, 7.282], [1.197, 8.036, 6.554], [9.989, 4.091, 10.779], [0.794, 8.129, 8.151], [0.125, 5.529, 6.999], [5.843, 8.274, 10.349], [8.999, 10.402, 8.579], [2.305, 1.253, 7.918], [8.885, 3.824, 14.005], [0.942, 1.291, 5.572], [7.701, 0.554, 7.876], [5.988, 5.991, 8.87], [3.509, 1.893, 8.825], [7.162, 10.323, 11.228], [1.553, 5.384, 15.44], [3.54, 5.121, 11.796], [0.524, 9.231, 5.701], [6.498, 8.875, 11.699], [6.388, 4.961, 15.781], [9.946, 9.154, 12.36], [8.339, 3.732, 8.647], [0.963, 3.938, 11.443], [3.242, 3.494, 8.834], [4.696, 9.592, 7.391], [5.389, 7.23, 6.621], [7.774, 2.646, 6.272], [4.857, 0.524, 6.689], [4.173, 8.086, 7.298], [7.664, 4.899, 11.239], [3.883, 7.493, 8.792], [3.593, 0.827, 5.706], [8.432, 3.822, 10.283], [3.052, 3.523, 14.796], [9.386, 7.726, 11.88], [1.544, 5.079, 7.659], [6.196, 0.616, 5.791], [7.759, 7.782, 12.0], [4.33, 3.772, 12.136], [9.975, 7.379, 10.427], [0.556, 6.672, 5.933], [9.53, 0.226, 10.084], [4.453, 6.211, 11.059], [10.387, 0.167, 6.059], [2.803, 8.039, 6.438], [2.924, 4.26, 7.429], [10.23, 0.027, 11.527], [10.269, 0.291, 7.669], [4.92, 2.805, 20.302], [8.496, 1.103, 20.663], [6.026, 4.528, 21.698], [10.428, 1.042, 14.805], [1.752, 6.274, 22.674], [4.916, 6.337, 19.975], [7.536, 6.119, 19.216], [1.312, 6.219, 19.046], [8.175, 5.357, 13.109], [8.894, 0.814, 18.543], [9.8, 6.354, 17.924], [8.438, 7.969, 20.688], [9.437, 1.025, 22.452], [7.422, 4.516, 16.974], [1.955, 10.11, 16.877], [6.025, 1.027, 21.705], [8.223, 2.775, 22.799], [3.081, 8.026, 22.636], [6.914, 6.28, 21.079], [4.986, 5.636, 16.373], [0.707, 8.102, 19.204], [1.752, 9.771, 22.678], [4.05, 8.097, 20.83], [6.915, 2.776, 21.08], [1.174, 2.774, 18.998], [8.221, 6.27, 22.795], [6.078, 3.462, 15.181], [2.661, 6.404, 17.514], [0.276, 4.554, 19.455], [0.374, 0.816, 19.235], [9.438, 4.526, 22.44], [3.544, 8.518, 18.772], [8.77, 1.944, 14.534], [3.077, 1.024, 22.626], [10.5, 2.768, 21.736], [4.078, 0.974, 15.491], [6.915, 9.778, 21.083], [8.437, 4.365, 20.693], [2.486, 6.364, 20.766], [8.22, 9.772, 22.805], [10.499, 6.273, 21.739], [10.499, 9.771, 21.748], [6.024, 8.027, 21.706], [0.712, 4.521, 23.512], [3.95, 4.508, 20.728], [4.025, 1.045, 20.805], [4.07, 10.458, 17.192], [8.805, 4.579, 18.64], [3.118, 4.406, 16.884], [1.003, 4.021, 13.093], [9.437, 8.026, 22.448], [8.464, 7.975, 18.586], [3.079, 4.527, 22.624], [4.488, 8.668, 16.308], [3.166, 0.859, 18.883], [2.515, 9.743, 20.829], [9.738, 6.598, 12.99], [5.898, 0.569, 17.518], [4.757, 7.276, 17.665], [5.004, 9.811, 20.347], [0.711, 1.026, 23.521], [6.348, 2.474, 17.219], [6.713, 7.801, 17.541], [2.759, 4.411, 18.974], [4.578, 3.224, 17.42], [1.75, 2.773, 22.672], [0.71, 8.02, 23.52], [7.292, 2.681, 18.978], [1.642, 9.811, 18.914], [1.771, 2.851, 17.088], [9.714, 2.731, 18.197], [2.419, 2.702, 20.788], [4.775, 2.362, 13.705], [8.039, 1.502, 16.314], [7.585, 9.807, 19.204], [0.81, 7.895, 15.668], [6.864, 9.225, 15.262], [2.914, 1.34, 12.999], [1.323, 0.021, 11.439], [9.416, 9.517, 17.545], [1.93, 1.488, 15.297]]}, "structure_after_r2SCAN": {"cell_angstrom": [10.5, 10.5, 29.0], "elements": "O O Si O Si Si Si O O O O Si O O O O O O O Si O Si O Si O Si Si O O Si O Si O O O O O Si O O Si O Si Si O O Si O O O O Si Si O O O Si O Si O O O O O O O O Si O Si Si O O O O O Hf O O Hf Hf Hf O O Hf O O O O O Hf O O Hf Hf Hf Hf O O O O O Hf O Hf O O O Hf O O O O O O O Hf Hf Hf Hf Hf O Hf Hf O O O O O O Hf O O Hf O O O Hf O O Hf O O O Dy O O Ra Ra O O O Dy", "tags": "101011100100100101101010100100100100001110111010000001001110011101100010112121111111211222211212121111211221211222221111112121111111211112211111111111111", "positions_angstrom": [[3.494, 1.235, 10.312], [4.858, 1.587, 7.947], [5.063, 6.988, 9.779], [4.294, 5.002, 7.026], [2.307, 1.326, 11.441], [7.636, 1.25, 11.761], [1.984, 4.795, 13.972], [9.667, 4.363, 6.43], [8.791, 8.791, 8.573], [1.314, 2.489, 10.914], [9.619, 6.216, 8.093], [8.195, 3.984, 7.051], [6.848, 6.137, 14.461], [8.882, 0.385, 5.479], [7.023, 5.058, 6.694], [9.219, 1.183, 12.328], [2.601, 3.229, 6.214], [6.93, 1.596, 13.194], [7.648, 2.44, 10.7], [2.325, 1.642, 6.315], [2.011, 5.028, 10.824], [7.65, 1.052, 6.324], [2.891, 5.818, 13.097], [9.894, 7.629, 8.83], [5.603, 9.101, 12.895], [5.708, 5.776, 7.282], [1.197, 8.036, 6.554], [9.897, 4.124, 10.737], [0.794, 8.129, 8.151], [0.125, 5.529, 6.999], [5.866, 8.289, 10.257], [8.999, 10.402, 8.579], [2.305, 1.253, 7.918], [8.752, 3.977, 13.896], [0.942, 1.291, 5.572], [7.701, 0.554, 7.876], [5.988, 5.991, 8.87], [3.509, 1.893, 8.825], [7.144, 10.351, 11.156], [1.406, 5.492, 15.273], [3.428, 5.172, 11.68], [0.524, 9.231, 5.701], [6.464, 8.912, 11.618], [6.216, 5.155, 15.598], [9.886, 9.236, 12.353], [8.339, 3.732, 8.647], [0.889, 3.976, 11.335], [3.242, 3.494, 8.834], [4.696, 9.592, 7.391], [5.389, 7.23, 6.621], [7.774, 2.646, 6.272], [4.857, 0.524, 6.689], [4.173, 8.086, 7.298], [7.566, 4.967, 11.16], [3.883, 7.493, 8.792], [3.593, 0.827, 5.706], [8.347, 3.859, 10.27], [2.961, 3.65, 14.663], [9.37, 7.798, 11.86], [1.544, 5.079, 7.659], [6.196, 0.616, 5.791], [7.74, 7.833, 11.93], [4.175, 3.797, 11.988], [9.998, 7.423, 10.429], [0.556, 6.672, 5.933], [9.499, 0.273, 10.062], [4.415, 6.247, 11.024], [10.387, 0.167, 6.059], [2.803, 8.039, 6.438], [2.924, 4.26, 7.429], [10.18, 0.099, 11.511], [10.269, 0.291, 7.669], [4.718, 3.01, 20.086], [8.288, 1.317, 20.435], [5.826, 4.73, 21.471], [10.318, 1.232, 14.696], [1.551, 6.477, 22.448], [4.724, 6.545, 19.742], [7.36, 6.307, 19.004], [1.108, 6.412, 18.825], [8.062, 5.516, 13.014], [8.681, 0.987, 18.264], [9.623, 6.522, 17.692], [8.245, 8.151, 20.47], [9.236, 1.228, 22.225], [7.245, 4.702, 16.78], [1.843, 10.318, 16.664], [5.825, 1.23, 21.478], [8.023, 2.978, 22.572], [2.881, 8.228, 22.409], [6.714, 6.483, 20.852], [4.808, 5.818, 16.17], [0.501, 8.312, 18.92], [1.552, 9.974, 22.451], [3.856, 8.302, 20.613], [6.715, 2.979, 20.853], [0.961, 2.954, 18.792], [8.02, 6.472, 22.568], [5.923, 3.656, 14.986], [2.485, 6.611, 17.32], [0.086, 4.745, 19.257], [0.157, 0.973, 18.966], [9.238, 4.729, 22.212], [3.38, 8.742, 18.548], [8.659, 2.101, 14.437], [2.877, 1.226, 22.398], [10.3, 2.97, 21.509], [4.04, 1.164, 15.376], [6.715, 9.98, 20.856], [8.238, 4.563, 20.482], [2.285, 6.582, 20.539], [8.02, 9.974, 22.578], [10.299, 6.476, 21.512], [10.299, 9.974, 21.521], [5.824, 8.23, 21.479], [0.512, 4.723, 23.285], [3.758, 4.711, 20.509], [3.833, 1.254, 20.594], [3.957, 10.606, 17.059], [8.617, 4.755, 18.434], [2.935, 4.603, 16.709], [0.916, 4.055, 12.974], [9.237, 8.228, 22.221], [8.295, 8.153, 18.361], [2.879, 4.73, 22.397], [4.346, 8.848, 16.12], [2.98, 1.06, 18.682], [2.315, 9.937, 20.603], [9.696, 6.684, 12.986], [5.751, 0.773, 17.453], [4.58, 7.456, 17.454], [4.811, 10.016, 20.123], [0.511, 1.228, 23.294], [6.142, 2.67, 17.034], [6.541, 7.96, 17.344], [2.553, 4.615, 18.772], [4.401, 3.434, 17.264], [1.55, 2.975, 22.446], [0.51, 8.223, 23.293], [7.101, 2.923, 18.768], [1.472, 10.011, 18.686], [1.587, 3.039, 16.902], [9.529, 2.925, 17.977], [2.219, 2.894, 20.568], [4.672, 2.449, 13.595], [7.873, 1.66, 16.19], [7.447, 9.977, 19.006], [0.63, 8.039, 15.556], [6.733, 9.448, 15.165], [2.784, 1.431, 12.957], [1.269, 0.064, 11.402], [9.148, 9.678, 17.217], [1.838, 1.632, 15.184]]}, "notes_on_the_results": {"known_limit": "Where our DFT code holds a lanthanide's 4f shell in the core, it uses pslibrary's PAW files with an added f projector. That projector was set by agreement with VASP, so a repeat in VASP isn't wholly independent. "}, "run_times": ["melt and quench of 2 cells with the learned potential PET-MAD, 64 runs (153 atoms): 2,595 to 5,361 s each on 4 vCPUs (AMD EPYC, Intel Xeon).", "r²SCAN relaxation in our DFT code, 128 runs (153 atoms): 208 to 2,687 s each on 16 vCPUs (AMD EPYC, Intel Xeon).", "HSE06 single point in our DFT code, 4 runs (153 atoms): 413 to 945 s each on 16 vCPUs (AMD EPYC, Intel Xeon)."]}